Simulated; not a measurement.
{"formula": "TaFe2Ni9", "space_group": "P4/mmm", "property": "electric field gradients and quadrupole couplings", "method": {"name": "r²SCAN", "program": "our DFT code", "known_error": "In our tests on 74 crystals, none a known magnet or with a U, 83 quadrupole couplings lay typically 10% from the measured ones, but small ones can be far off, and in four salts with nearly degenerate d orbitals Fe's Mössbauer splittings were mostly 1.6 to 3 times too large."}, "notes": ["The gradients are for atoms at rest. Vzz is the tensor's principal value of largest size. A coupling is the size of eQVzz/h, for the isotope's tabulated quadrupole moment Q (Stone, IAEA, INDC(NDS)-0833, 2021). A site's number counts its element's sites in the structure's order.", "Spin–orbit coupling is left out, which can move the gradients at and beside Ta. In our tests it moved some heavy elements' by next to nothing, and Bi's in Bi₂Se₃ by over half.", "The gradient at Ni1, Ni2, Ni3 and Ni4 is less sure than the known error says. In our repeats of gradients over 0.3 × 10²¹ V/m² that passed our other checks, our DFT code's and VASP's sizes differed by over a quarter at 17 of 48 sites of Ni and 12 of 44 of Ir, against 4% of all others.", "The gradients are those of the magnetic state, whose order, uneven filling of the orbitals or slight distortion can give a site a gradient or an asymmetry that the structure's symmetry forbids. Where it makes a site's atoms differ, the largest is given. An NQR line leaves out the hyperfine field of that order, which would split it.", "The remaining notes are on the crystal's structure and ground state.", "r²SCAN puts the magnetic metals Cr, Fe and Co too low in energy beside many of their compounds, so one that has been made can seem unstable, most of all where that element is among its competing phases.", "r²SCAN can give a metal moments that are too large, or that the real one lacks, and can choose the wrong order."], "caution": "Some of these results are doubtful; see the notes after them.", "structure": {"cell": {"a": 3.564, "c": 10.631}, "sites": [["Ta", "1a", 0, 0, 0], ["Fe", "2g", 0, 0, 0.3398], ["Ni", "1c", 0.5, 0.5, 0], ["Ni", "2e", 0, 0.5, 0.5], ["Ni", "2h", 0.5, 0.5, 0.3362], ["Ni", "4i", 0, 0.5, 0.1728]], "relaxed_in": "r²SCAN", "starting_structure": "a calculated one from the Alexandria database"}, "values": {"sites": {"Ta": {"Vzz_1e21_V_per_m2": 1.1, "asymmetry": 0.0, "isotope": "181Ta", "quadrupole_coupling_size_MHz": 84.5, "highest_NQR_line_MHz": 18.1}, "Fe": {"Vzz_1e21_V_per_m2": -0.23, "asymmetry": 0.0}, "Ni1": {"Vzz_1e21_V_per_m2": -3.85, "asymmetry": 0.0, "Vzz_axis": "along c", "isotope": "61Ni", "quadrupole_coupling_size_MHz": 15.1, "highest_NQR_line_MHz": 7.54}, "Ni2": {"Vzz_1e21_V_per_m2": -0.63, "asymmetry": 0.23, "Vzz_axis": "along c", "isotope": "61Ni", "quadrupole_coupling_size_MHz": 2.48, "highest_NQR_line_MHz": 1.25}, "Ni3": {"Vzz_1e21_V_per_m2": -0.17, "asymmetry": 0.0, "Vzz_axis": "along c", "isotope": "61Ni", "quadrupole_coupling_size_MHz": 0.653, "highest_NQR_line_MHz": 0.327}, "Ni4": {"Vzz_1e21_V_per_m2": -1.58, "asymmetry": 0.45, "Vzz_axis": "at right angles to c", "isotope": "61Ni", "quadrupole_coupling_size_MHz": 6.2, "highest_NQR_line_MHz": 3.2}}}, "ground_state": {"method": "r²SCAN", "program": "our DFT code", "energy_above_hull_meV_per_atom": 25, "magnetic_order": "antiferromagnetic", "kind_of_order_is_decided_in_this_method": false}, "notes_on_the_results": {"notes": ["At Ni3, a coarser mesh of k-points changes the gradient by 6%.", "By Löwdin's projections, Ni1's d orbitals hold 8.83 electrons, and dxy + dx²−y² − (dxz + dyz)/2 − dz² is −0.08, with z along the axis of Vzz; Ni2's d orbitals hold 8.83 electrons, and dxy + dx²−y² − (dxz + dyz)/2 − dz² is −0.03, with z along the axis of Vzz; Ni4's d orbitals hold 8.84 electrons, and dxy + dx²−y² − (dxz + dyz)/2 − dz² is −0.03, with z along the axis of Vzz. These counts move charge from anions to cations, so they compare only between sites with like neighbours, and to about 0.03 electron. A positive imbalance makes Vzz more positive, but uneven p orbitals, which aren't counted, often outweigh it.", "At Ta and Fe, a coarser mesh of k-points may change the gradient by up to a quarter, or by 0.04 × 10²¹ V/m² where it is small.", "The remaining notes are on the crystal's structure and ground state.", "The magnetic order is undecided, since the lowest states are too close to rank with confidence."]}, "run_times": {"this_property": ["Our DFT code, r²SCAN single point with electric field gradients, 2 runs (24 atoms, spin-polarised): 51 s (392 k-points) and 60 s (676 k-points) on 16 vCPUs (AMD EPYC).", "Our DFT code, r²SCAN single point (24 atoms, 392 k-points, spin-polarised): 75 s on 16 vCPUs (AMD EPYC).", "Together these used 50 vCPU-minutes."]}}